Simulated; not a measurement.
{"formula": "Ag2Cl2F", "space_group": "Cc", "property": "relaxed structure and formation energy", "method": {"name": "r²SCAN", "program": "dft", "known_error": "On oxides and halides in our tests, it missed measured formation enthalpies by 0.07 eV per atom and volumes by 1% on average. Its competing phases and elements may have used any of our builds. Put on one zero, their energies agreed within 0.13 meV per atom in nine of ten, but about one magnetic run in fifty ended in another state."}, "notes": ["A learned potential took the relaxation's first steps, and DFT finished it. No distortion of lower symmetry was looked for, except any that an order of spins or orbitals brings, so the crystal may be unstable against one.", "The hull is built from a list of measured and predicted phases of these elements, in the same method. Most of those were relaxed by a learned potential and then loosely by DFT, which in a few left the potential's cell as it was.", "In our tests the cohesive energies of 22 transition metals missed by 0.4 eV per atom on average, and a compound carries its elements' errors in proportion.", "The states at the Fermi level are averaged over about 0.1 eV.", "A label such as Ag1 counts that element's sites, in the structure's order.", "The formation energy is relative to fcc Ag, Cl₂ molecules and F₂ molecules.", "Our list of phases has no other structure of this formula, so none was compared.", "Without a U, r²SCAN can turn an insulating oxide or halide with moments into a metal.", "r²SCAN can give a metal moments that are too large, or that the real one lacks, and can choose the wrong order."], "values": {"formation_energy_eV_per_atom": -0.801, "energy_above_hull_meV_per_atom": 36, "cohesive_energy_eV_per_atom": 2.64, "band_gap_eV": 0.0, "states_at_fermi_level_per_eV_per_atom": 0.53, "unenhanced_sommerfeld_coefficient_mJ_per_K2_per_mol_of_atoms": 1.26, "density_g_per_cm3": 5.04, "volume_Å3_per_atom": 20.16, "magnetic_order": "ferromagnetic", "kind_of_order_is_decided_in_this_method": true, "net_moment_μB_per_formula_unit": 0.65, "dimensions_of_bonding": 3, "is_polar": true, "nearest_neighbours_Å": {"Ag–F": 2.21, "Ag–Cl": 2.51}, "neighbours": {"Ag1": "2 F at 2.21 and 2.38 Å and 4 Cl (3 at 2.55 to 2.62 and 1 at 3.05 Å) [AgF₂Cl₄ octahedron, uneven bonds, angles 80 to 105°]", "Ag2": "2 F at 2.46 and 2.68 Å and 4 Cl at 2.51 to 2.62 Å [AgF₂Cl₄ octahedron, uneven bonds, angles 77 to 105°]", "Cl1": "4 Ag (3 at 2.51 to 2.57 and 1 at 3.05 Å)", "Cl2": "4 Ag (1 at 2.56, 1 at 2.57 and 2 at 2.62 Å)", "F": "4 Ag at 2.21 to 2.68 Å"}, "shortest_distances_of_other_pairs_Å": {"Ag–Ag": 3.39}, "lowest_mixture_of_other_formulas": [{"formula": "Ag3Cl4", "space_group": "P-1", "share_of_atoms": 0.7, "formation_energy_eV_per_atom": -0.626, "structure_is_by_analogy": true}, {"formula": "AgF2", "space_group": "Pbca", "share_of_atoms": 0.3, "formation_energy_eV_per_atom": -1.328, "structure_is_from": "the Materials Project"}], "energy_above_that_mixture_meV_per_atom": 36}, "structure": {"cell": {"a": 10.898, "b": 6.343, "c": 6.901, "beta": 122.31}, "sites": [["Ag", "4a", 0, 0.2, 0], ["Ag", "4a", 0.2011, 0.2653, 0.577], ["Cl", "4a", 0.1064, 0.4129, 0.8108], ["Cl", "4a", 0.266, 0.0806, 0.3033], ["F", "4a", 0.4486, 0.4066, 0.7531]], "relaxed_in": "r²SCAN", "before_relaxation": {"source": "a calculated one from the Alexandria database", "space_group": "Cc", "cell": {"a": 11.104, "b": 6.434, "c": 6.943, "beta": 121.59}, "sites": [["Ag", "4a", 0, 0.2053, 0], ["Ag", "4a", 0.2014, 0.2654, 0.5779], ["Cl", "4a", 0.1058, 0.4126, 0.8105], ["Cl", "4a", 0.2638, 0.0877, 0.2968], ["F", "4a", 0.4467, 0.4073, 0.7504]]}}, "notes_on_the_results": {"notes": ["Through its 4 Cl and 2 F, each Ag shares a face with 1 Ag, edges with 3 Ag, and corners with 9 Ag (Ag–F/Cl–Ag 115 to 138°).", "The relaxed crystal is itself among the listed phases, one from Alexandria."]}, "run_times": {"relaxation_and_ground_state": ["The learned potential PET-MAD, first guess at the structure, which DFT may not use (10 atoms): 13 s on 4 vCPUs (AMD EPYC).", "r²SCAN single point, 6 runs (10 atoms): from 17 s (100 k-points, light settings) to 49 s (100 k-points, spin-polarised, light settings) on 4 vCPUs (Intel Xeon), summing to 3.3 min.", "r²SCAN single point, 11 runs (spin-polarised): from 11 s (10 atoms, 144 k-points, light settings) to 6.5 min (40 atoms, 128 k-points) on 16 vCPUs (Intel Xeon), summing to 16 min.", "r²SCAN relaxation (10 atoms, 192 k-points, spin-polarised, 6 steps): 50 s on 16 vCPUs (Intel Xeon).", "r²SCAN single point with band energies (10 atoms, 8×8×8 k-mesh, bands at 296 k-points, spin-polarised): 1.8 min on 16 vCPUs (Intel Xeon).", "Together these used 5.1 vCPU-hours."]}}